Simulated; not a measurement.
{"formula": "SrAu3Ge", "space_group": "I4mm", "property": "orbital make-up of the electronic states", "method": {"name": "r²SCAN, with Löwdin's projections of the states", "program": "our DFT code", "known_error": "In our tests on 61 crystals, our DFT code and VASP agreed within 0.05 eV on a centre and 1 point on a share nine times in ten, but another choice of orbitals often changes a share by 10 to 60% of itself, and typically moves a centre by 0.1 eV, or by 0.3 for an early metal's d and 0.7 for a metal's p."}, "notes": ["Our DFT code projects the states on free atoms' orbitals, made orthogonal by Löwdin's method, and our own script averages over energy, so counts and shares are approximate.", "A shell's centre is the mean energy of the middle 80% of its filled states, over all its element's atoms, and its marks are the means around their 10% and 90% points. Its count includes its share of the bonds, so a formally empty shell has one too.", "Energies are from the Fermi level, and states are counted down to −12 eV, or −17 for Ge 4s and Ge 4p. A shell may have gaps between its marks, so its centre is a mean and needn't be a level. Weight in a distant band can pull a mark far out, and the centre too.", "Densities of states are of both spins, and are converged to about 5%, except beside narrow peaks and in dips. Those at the Fermi level are averaged over about 0.1 eV, so beside a steep edge they take in its tail.", "The rest of the states lies in shells that aren't named, such as most elements' outer s, or in no orbital, as between the atoms. Most metals' empty p shells aren't projected on, so their neighbours' counts and shares take in part of that weight.", "The empty d shell of Sr is projected on for the shares, and not for the counts.", "The d shell of Sr is wide enough to take in part of the neighbours' states, so its weight at the Fermi level can be too high.", "These states are calculated without spin–orbit coupling, which would split Au 5d."], "caution": "The crystal's structure or ground state is in some doubt; see the notes after the results.", "structure": {"cell": {"a": 4.696, "c": 10.099}, "sites": [["Sr", "2a", 0, 0, 0], ["Au", "2a", 0, 0, 0.3989], ["Au", "4b", 0, 0.5, 0.2427], ["Ge", "2a", 0, 0, 0.6444]], "relaxed_in": "r²SCAN", "starting_structure": "a guess, made by putting other elements into another crystal's structure, and relaxing or resizing it with learned potentials"}, "values": {"filled_shells": {"Au 5d": {"electrons_per_atom": 9.7, "centre_eV": -4.63, "lower_mark_eV": -5.9, "upper_mark_eV": -3.1}, "Ge 4s": {"electrons_per_atom": 1.6, "centre_eV": -8.96, "lower_mark_eV": -10.6, "upper_mark_eV": -1.9}, "Ge 4p": {"electrons_per_atom": 3.4, "centre_eV": -3.51, "lower_mark_eV": -6.5, "upper_mark_eV": -0.5}}, "states_at_the_fermi_level_per_eV_per_atom": 0.39, "mean_states_per_eV_per_atom_in_ranges_from_the_fermi_level": {"−1.5 to 0 eV": 0.33, "−0.3 to 0 eV": 0.43, "0 to 0.3 eV": 0.34, "0 to 1.5 eV": 0.34}, "shares_at_the_fermi_level_percent": {"Ge 4p": 33, "Sr 4d": 19, "Au 5d": 15, "Ge 4s": 4, "the rest": 29}, "states_at_the_fermi_level_per_eV_per_atom_of_its_element": {"Sr 4d": 0.37, "Au 5d": 0.1, "Ge 4s": 0.082, "Ge 4p": 0.64}}, "ground_state": {"method": "r²SCAN", "program": "our DFT code", "energy_above_hull_meV_per_atom": 19, "magnetic_order": "none"}, "notes_on_the_results": {"notes": ["Within 1.5 eV of the Fermi level the density of states, per eV and atom and averaged over about 0.1 eV, is highest (0.44) at −0.15 eV. Within 1.5 eV of the Fermi level it is lowest (0.23) at −1.25 eV.", "The remaining notes are on the crystal's structure and ground state.", "The crystal lies 19 meV per atom above another structure of this formula, a measured one (COD 4117645) in space group P4/nmm."]}, "run_times": {"this_property": ["Our DFT code, r²SCAN single point with density of states, 2 runs (5 atoms, 8×8×8 k-mesh, 16×16×16 k-mesh for the density of states): 73 to 78 s each on 4 vCPUs.", "Of these, the runs added for the analysis of the shells (methods run: r²SCAN) used 5.2 vCPU-minutes.", "Of these, the runs added for the analysis of the Fermi level (methods run: r²SCAN) used 4.9 vCPU-minutes.", "A calculation may also rest on runs that weren't added for it."]}}